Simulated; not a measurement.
{"formula": "Cu2GaSe2S", "space_group": "Cc", "property": "orbital make-up of the electronic states", "method": {"name": "r²SCAN, with Löwdin's projections of the states", "program": "our DFT code", "known_error": "In our tests on 61 crystals, our DFT code and VASP agreed within 0.05 eV on a centre and 1 point on a share nine times in ten, but another choice of orbitals often changes a share by 10 to 60% of itself, and typically moves a centre by 0.1 eV, or by 0.3 for an early metal's d and 0.7 for a metal's p."}, "notes": ["Our DFT code projects the states on free atoms' orbitals, made orthogonal by Löwdin's method, and our own script averages over energy, so counts and shares are approximate.", "A shell's centre is the mean energy of the middle 80% of its filled states, over all its element's atoms, and its marks are the means around their 10% and 90% points. Its count includes its share of the bonds, so a formally empty shell has one too.", "Energies are from the Fermi level, and states are counted down to −12 eV, or −17 for Ga 4s, Ga 4p, Se 4p and S 3p. A shell may have gaps between its marks, so its centre is a mean and needn't be a level. Weight in a distant band can pull a mark far out, and the centre too.", "Densities of states are of both spins, and are converged to about 5%, except beside narrow peaks and in dips. Those at the Fermi level are averaged over about 0.1 eV, so beside a steep edge they take in its tail.", "The rest of the states lies in shells that aren't named, such as most elements' outer s, or in no orbital, as between the atoms. Most metals' empty p shells aren't projected on, so their neighbours' counts and shares take in part of that weight.", "These states are calculated without spin–orbit coupling, which would split Se 4p."], "structure": {"cell": {"a": 6.673, "b": 11.586, "c": 6.617, "beta": 108.75}, "sites": [["Cu", "4a", 0, 0.091, 0], ["Cu", "4a", 0.0303, 0.2489, 0.4824], ["Ga", "4a", 0.0191, 0.41, 0.0077], ["Se", "4a", 0.3854, 0.0872, 0.1186], ["Se", "4a", 0.3984, 0.4149, 0.1222], ["S", "4a", 0.388, 0.2499, 0.6233]], "relaxed_in": "r²SCAN", "starting_structure": "a calculated one from the Open Quantum Materials Database"}, "values": {"filled_shells": {"Cu 3d": {"electrons_per_atom": 9.6, "centre_eV": -2.19, "lower_mark_eV": -3.8, "upper_mark_eV": -0.9}, "Ga 4s": {"electrons_per_atom": 1.0, "centre_eV": -7.74, "lower_mark_eV": -14.1, "upper_mark_eV": -3.6}, "Ga 4p": {"electrons_per_atom": 1.7, "centre_eV": null, "lower_mark_eV": null, "upper_mark_eV": -1.6}, "Se 4p": {"electrons_per_atom": 4.6, "centre_eV": -3.36, "lower_mark_eV": -5.8, "upper_mark_eV": -0.7}, "S 3p": {"electrons_per_atom": 4.8, "centre_eV": -3.83, "lower_mark_eV": -5.9, "upper_mark_eV": -0.7}}, "states_at_the_fermi_level_per_eV_per_atom": 0.48, "mean_states_per_eV_per_atom_in_ranges_from_the_fermi_level": {"−1.5 to 0 eV": 0.89, "−0.3 to 0 eV": 0.57, "0 to 0.3 eV": 0.42, "0 to 1.5 eV": 0.11}, "shares_at_the_fermi_level_percent": {"Cu 3d": 41, "Se 4p": 35, "S 3p": 18, "Ga 4p": 1, "the rest": 4}, "states_at_the_fermi_level_per_eV_per_atom_of_its_element": {"Cu 3d": 0.59, "Ga 4s": 0.01, "Ga 4p": 0.043, "Se 4p": 0.5, "S 3p": 0.53}}, "ground_state": {"method": "r²SCAN", "program": "our DFT code", "energy_above_hull_meV_per_atom": 2, "magnetic_order": "none"}, "notes_on_the_results": {"notes": ["Part of Ga 4p lies far down, among the s bands, which pull its lower mark down to −13.6 eV, and can pull its centre too, which comes out at −6.33 eV, so neither is given as a value.", "Within 1.5 eV of the Fermi level the density of states, per eV and atom and averaged over about 0.1 eV, is highest (1.27) at −1.45 eV. It stays above half of that from −2.38 to −0.23 eV, which reaches beyond those 1.5 eV. Within 1.5 eV of the Fermi level it is lowest (0.000) at +1.25 eV."]}, "run_times": {"this_property": ["Our DFT code, r²SCAN single point with density of states (12 atoms, 294 k-points, 1,584-point k-mesh for the density of states): 2.2 min on 16 vCPUs (AMD EPYC)."]}}